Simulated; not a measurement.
{"formula": "NiZn3", "space_group": "I4/mmm", "property": "optical response and colour of a metal", "method": {"name": "r²SCAN", "program": "dft", "known_error": "In our tests on 21 metals, its reflectance near 633 nm missed the measured one by 4 percentage points in the median, but by 19 to 28 in copper, TiN and AuAl₂, and in an earlier test by 38 in VN."}, "notes": ["The spectrum is that of independent particles, without local fields or spin–orbit coupling. The free electrons' damping isn't calculated, but taken as 0.1 eV. The transitions between bands are smeared by 0.1 eV, and their lifetimes, which would smooth peaks and dips, are left out.", "A reflectance is a flat surface's at normal incidence, and the colour is that of its mirror reflection in daylight. They and ε are means over polarisations. The film is free-standing and has that mean ε, and the sunlight is AM1.5G. The sphere is far smaller than the wavelength, and a value for a range is a mean over photon energy. The dip is the lowest clear local minimum from 390 to 750 nm, and its place is only rough.", "The lowest plasmon is taken as the first energy at which ε₁ rises through zero with an ε₂ under 2, or under 5 if that zero is sharp. The strongest peak of energy loss can lie far higher. Over 8 eV ε₁ often grazes zero, so the plasmon can be many eV wide, and another zero could have counted. Its energy hasn't been tested against measurement."], "caution": "The crystal's structure or ground state is in some doubt; see the notes after the results.", "values": {"unscreened_plasma_energy_of_free_electrons_eV": 7.12, "least_unscreened_plasma_energy_over_polarisations_eV": 6.64, "polarisation_of_plasmon_and_onset": "none, as they are those of the mean ε", "lowest_plasmon_eV": 13.58, "interband_onset_eV": null, "reflectance_percent": {"450 nm": 54, "550 nm": 52, "633 nm": 50, "650 nm": 49}, "permittivity_at_633_nm": {"ε1": 0.46, "ε2": 16}, "dip_in_reflectance": {"wavelength_nm": 670, "reflectance_percent": 47}, "interband_ε2": {"0.5 eV": 68, "0.75 eV": 18, "1 eV": 7.8, "1.25 eV": 6.4, "1.5 eV": 8.6, "2 eV": 16, "3 eV": 21, "5 eV": 8.3}, "colour_CIELAB": {"L*": 77, "a*": 1, "b*": -3, "C*": 3}, "sunlight_absorbed_by_an_opaque_piece_percent": 32, "daylight_through_a_10_nm_film_percent": 26, "width_of_hyperbolic_range_eV": 0.0, "absorption_of_a_small_sphere_in_water_um2_per_um3": {"400 to 700 nm": 14, "700 to 1350 nm": 6.4}, "mean_interband_ε2_from_800_to_2500_nm": 16}, "structure": {"cell": {"a": 3.686, "c": 14.79}, "sites": [["Ni", "4e", 0, 0, 0.1232], ["Zn", "4c", 0, 0.5, 0], ["Zn", "4d", 0, 0.5, 0.25], ["Zn", "4e", 0, 0, 0.3742]], "relaxed_in": "r²SCAN", "starting_structure": "a calculated one from the Alexandria database"}, "ground_state": {"method": "r²SCAN", "program": "dft", "energy_above_hull_meV_per_atom": 38, "magnetic_order": "none"}, "notes_on_the_results": {"notes": ["The free electrons' plasma energy is 7.12 eV (7.3 across c and 6.6 along c). The mean ε₁ first rises through zero at 1.84 eV, but with an ε₂ of 14 that is too damped to count as a plasmon. The lowest zero that is sharp, or has little loss, is the plasmon at 13.58 eV.", "Up to 8 eV, the mean ε₂ of the transitions between bands has local peaks of 23 at 2.9 eV and 14 at 4.2 eV. It is already over 1 at 0.3 eV, the lowest energy that is looked at, so no onset is given. A clear window, in which it stays under 1 just above the plasmon, is looked for only where the plasmon lies under 5 eV.", "At 633 nm, depending on the polarisation, it reflects 48% across c and 53% along c, a contrast of 4 points by the unrounded values.", "Between 0.5 and 5 eV, a small sphere of it in water absorbs with its most prominent peak at 3.76 eV, where its cross-section for each volume is 45 μm² per μm³ and ε is −3.7 + 8.8i for the polarisation that absorbs most. The sphere's plasmon needs ε₁ near −3.5 and a small ε₂.", "From 3.81 eV to 4.02 eV, ε₁ is negative for one polarisation and positive for another, and that is the widest of several such stretches. But to count as hyperbolic it has to be larger in size than ε₂ in both, and no such range is 0.05 eV wide. Within that stretch it comes nearest at 3.88 eV, where ε is −1.7 + 9.7i across c and 2.0 + 11i along c.", "The remaining notes are on the crystal's structure and ground state.", "Another structure of this formula, one from the Materials Project in space group I4/mmm too but with its atoms arranged differently, lies 5 meV per atom below the crystal."]}, "run_times": {"this_property": ["r²SCAN single point with independent-particle optics (8 atoms, 576 k-points, 99 bands, k·p interpolation between the k-points): 79 s on 4 vCPUs (Intel Xeon)."]}}